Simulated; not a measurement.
{"formula": "VPd3Pt2", "space_group": "Cmmm", "property": "magnetocrystalline anisotropy and orbital moments", "method": {"name": "r²SCAN with spin–orbit coupling, in the projected form, by second variation, summed by tetrahedra", "program": "dft", "known_error": "On 20 ferromagnetic metals in our tests, given their measured structures and orders, it had the measured easy direction for 16 and the anisotropy constant within a factor of two for 10, but another order can reverse its sign. r²SCAN has no unique form for spins that can tilt. On 60 random magnets with small cells, in the DFT code but with smearing, older PAW data and coarser k-meshes, the spin–orbit part in its multicollinear form, which we trust less, differed from the projected form's by a median of 21%, and had the other sign for 6. In the projected form, second variation came within 10% of self-consistent runs for 56 of the 58 of those that had both."}, "notes": ["With so heavy an element, second variation can be a third off a self-consistent result.", "The anisotropy is for 0 K, and includes the dipolar energy. We haven't tested the orbital moments against measurements.", "An element's sites are numbered as they come in the structure.", "The remaining notes are on the crystal's structure and ground state.", "r²SCAN can give a metal moments that are too large, or that the real one lacks, and can choose the wrong order."], "values": {"anisotropy_constant_MJ_per_m3": 2.77, "anisotropy_energy_meV_per_magnetic_atom": 1.5, "easy_axis": "c", "hard_axis": "a", "direction_is_clear_of_the_k_point_error": true, "spin_magnetisation_T": 0.18, "orbital_moments_μB": {"spins along c": {"V": 0.065, "Pd1": 0.012, "Pd2": 0.003, "Pt": 0.052}, "spins along b": {"V": 0.016, "Pd1": 0.008, "Pd2": 0.004, "Pt": 0.059}}}, "structure": {"cell": {"a": 3.848, "b": 11.725, "c": 3.926}, "sites": [["V", "2a", 0, 0, 0], ["Pd", "2c", 0.5, 0, 0.5], ["Pd", "4j", 0, 0.1653, 0.5], ["Pt", "4i", 0, 0.3415, 0]], "relaxed_in": "r²SCAN", "starting_structure": "a calculated one from the Alexandria database"}, "ground_state": {"method": "r²SCAN", "program": "dft", "energy_above_hull_meV_per_atom": 27, "magnetic_order": "ferromagnetic"}, "notes_on_the_results": {"notes": ["Spin–orbit coupling is added to the collinear state by second variation. In r²SCAN the spin moments within atomic spheres are V 1.51, Pd1 −0.06, Pd2 −0.07, Pt −0.08 μB.", "The easiest direction is c. Spins along b cost 1.53 meV per magnetic atom more, and along a, the hardest, 3.27. The barrier between the first two is K = 2.77 MJ/m³, to within about 0.20 from the k-points and how they are summed.", "In meV per magnetic atom, the energy along b less that along c is made of +1.30 from spin–orbit coupling in second variation with smearing, +0.23 from removing the smearing and +0.01 from the dipolar fields between the atoms (without a sample's shape). Half the change in each element's spin–orbit energy is V −0.11, Pd −0.52, Pt +1.63. That splits what two elements cause together equally between them, and would add up to the first part if second order were exact.", "Orbital moments are means over a site's atoms, projected on orthogonalised (Löwdin) atomic orbitals, in second variation, and positive where parallel to the atom's spin.", "The anisotropy field 2|K|/M would be 39.3 T and the hardness 10.54, but no field, magnetic hardness or energy product is given as a value where μ₀M is under 0.2 T.", "The dipolar part is summed over the spin density of the run without spin–orbit coupling. It leaves out each atom's field on itself, taking an atom to be all the points that lie nearest to it.", "In its projected form, r²SCAN sees the spin density only along the direction that is being tested, so a tilt of the spins away from that direction has no exchange field.", "The finest k-mesh has 15,552 points. The directions' energies are summed on it by tetrahedra, which have no smearing but converge more slowly with the k-mesh. The density, the spin and orbital moments and the elements' shares have a Gaussian smearing of 0.1 eV. The PAW data and the cutoff, of 627 eV, are the defaults of the DFT code."]}, "run_times": {"this_property": ["r²SCAN single point (6 atoms, 576 k-points, spin-polarised): 55 s on 4 vCPUs (Intel Xeon).", "NumPy and SciPy, dipolar sum over the spin density: 4 s on 4 vCPUs (Intel Xeon).", "r²SCAN single point with force-theorem magnetic anisotropy, continued from the converged state, 2 runs (6 atoms, 576 k-points, spin-polarised): 5.7 min (4,608-point k-mesh for the non-self-consistent bands) and 13 min (15,552-point k-mesh for the non-self-consistent bands) on 4 vCPUs (Intel Xeon).", "Together these used 81 vCPU-minutes."]}}